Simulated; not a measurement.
{"formula": "DyCuPb", "space_group": "P6_3mc", "property": "surface energy and work function", "of": {"face": "(0 0 0 1)", "terminations": ["Cu, with Pb at 0.74 Å beneath it as cut", "Dy, with Pb at 1.70 Å beneath it as cut"]}, "method": {"name": "r²SCAN on a slab", "program": "our DFT code", "known_error": "In our r²SCAN tests, work functions were 0.2 eV too low on average and up to 0.7 (37 faces of 16 crystals), and five elements' mean surface energies within 21% of measurement; compounds' are untested."}, "notes": ["The surface stress is rough: in our test on one face of a metal, it went from 0.8 to 1.9 N/m with the mesh and the thickness.", "The cut breaks 16.6 Dy–Cu (2.92 Å), 16.6 Dy–Pb (3.30 Å), 5.5 Cu–Pb (2.94 Å) and 5.5 Dy–Dy (3.68 Å) bonds per nm², for the two new faces together.", "The slab's two sides differ, so its energy and stress are their means, and any pair of numbers is in the order of the terminations.", "The slab is bare and stoichiometric. A learned potential (PET-OMat) chose its cut and starting positions, from which r²SCAN relaxed it, with its middle held. A reconstruction may have been missed, and no other thickness was tried.", "The values leave out spin–orbit coupling.", "The remaining notes are on the crystal's structure and ground state.", "A real form can lie above another if it is made at high pressure or temperature. DFT can also misrank two forms, as r²SCAN puts rutile above anatase, and hcp Co above bcc.", "Dy is calculated as trivalent, with its 4f electrons held in the core, so their moment and levels are left out. Its PAW file is pslibrary's, regenerated with an added f projector that was set by agreement with VASP.", "The ground state's values with spin–orbit coupling are our DFT code's without it, plus the changes that VASP finds in r²SCAN, since our DFT code can't add it with our PAW files that hold 4f electrons in the core."], "structure": {"cell": {"a": 4.567, "c": 7.367}, "sites": [["Dy", "2a", 0, 0, 0], ["Cu", "2b", "1/3", "2/3", 0.1693], ["Pb", "2b", "1/3", "2/3", 0.7697]], "relaxed_in": "r²SCAN", "starting_structure": "a calculated one from the Materials Project", "slab": {"atoms": 12, "thickness_A": 14.7, "surface_cell": {"a": 4.57, "b": 4.57, "gamma": 120.0}}}, "values": {"mean_surface_energy_J_per_m2": 1.47, "work_function_eV": [4.78, 3.32], "mean_tensile_surface_stress_averaged_over_directions_N_per_m": 0.5, "outer_atoms_move_out_from_slab_middle_A": [{"Cu": -0.8}, {"Dy": -0.14}]}, "ground_state": {"method": "r²SCAN", "program": "our DFT code", "energy_above_hull_meV_per_atom": 27, "magnetic_order_without_4f_moments": "none"}, "notes_on_the_results": {"notes": ["Another cut of this face gives 1.39 J/m², as the mean of its two sides.", "The remaining notes are on the crystal's structure and ground state.", "The crystal lies 27 meV per atom above another structure of this formula, one built by analogy with a form of DyAuPb, in space group F-43m."]}, "run_times": {"this_property": ["The learned potential PET-OMat, first guess at the structure, which DFT may not use (6 atoms): 15 s on 4 vCPUs (AMD EPYC).", "The learned potential PET-OMat, screening and relaxations of candidate slabs, 3 runs (at most 112 atoms): from 24 s (1 face) to 3.1 min (12 faces) on 16 vCPUs (AMD EPYC), summing to 4.0 min.", "Our DFT code, r²SCAN relaxation in a fixed cell, 6 runs (cell with vacuum): from 20 s (12 atoms, 64 k-points, 5 steps) to 3.8 min (60 atoms, 16 k-points, 6 steps) on 16 vCPUs (AMD EPYC), summing to 8.5 min.", "Our DFT code, r²SCAN single point, 7 runs: from 32 s (12 atoms, 756 k-points) to 3.7 min (60 atoms, 30 k-points, cell with vacuum) on 16 vCPUs (AMD EPYC), summing to 9.0 min.", "Our DFT code, r²SCAN single point, 4 runs: from 16 s (6 atoms, 1,296 k-points) to 1.9 min (6 atoms, 1,500 k-points) on 4 vCPUs (AMD EPYC), summing to 4.2 min.", "Together these used 6.0 vCPU-hours.", "These runs were for 6 cuts of its faces together."]}}